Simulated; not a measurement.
{"formula": "Ti2Mo4Si5", "space_group": "Ibam", "property": "plasma frequency and Fermi velocity", "method": {"name": "r²SCAN", "program": "The DFT code and BoltzTraP2 26.3.1", "known_error": "In our tests on 28 metals, its plasma frequencies missed the measured ones by 13% in the median and were mostly too high, most of all in the magnets Fe and FeSn, at 1.7 and 2.6 times the measured."}, "notes": ["BoltzTraP2 interpolated the bands from 766 irreducible k-points. The sums over the Fermi surface are at 300 K, without spin–orbit coupling. The plasma frequency is Drude's, unscreened. All electrons are taken to have one mean free path λ, which isn't calculated. Correlations that make electrons heavier are left out."], "structure": {"cell": {"a": 7.726, "b": 16.352, "c": 5.03}, "sites": [["Ti", "8j", 0.1155, 0.1419, 0], ["Mo", "8g", 0, 0.308, 0.25], ["Mo", "8j", 0.2497, 0.4366, 0], ["Si", "4a", 0, 0, 0.25], ["Si", "8j", 0.0824, 0.5628, 0], ["Si", "8j", 0.2053, 0.7877, 0]], "relaxed_in": "r²SCAN", "starting_structure": "a calculated one from the Open Quantum Materials Database"}, "values": {"plasma_frequency_eV": 2.52, "rms_fermi_velocity_1e5_m_per_s": 2.6, "resistivity_times_mean_free_path_1e-16_ohm_m2": 22.0, "lowest_plasma_frequency_eV": 1.68, "highest_plasma_frequency_eV": 3.5, "resistivity_times_mean_free_path_along_best_axis_1e-16_ohm_m2": 12.7, "resistivity_times_mean_free_path_along_worst_axis_1e-16_ohm_m2": 40.7}, "ground_state": {"method": "r²SCAN", "program": "dft", "energy_above_hull_meV_per_atom": 14, "magnetic_order": "none"}, "notes_on_the_results": {"notes": ["The plasma frequency is 3.50 eV along c, 2.01 along a and 1.68 along b, with a root mean square of 2.52. On their own k-mesh, these sums have 0.52 states per eV and atom at the Fermi level.", "The resistivity times λ is 12.7 × 10⁻¹⁶ Ω m² along c, 30.0 along a and 40.7 along b, with a harmonic mean of 22.0."]}, "run_times": {"this_property": ["r²SCAN single point with band energies, 7 runs (22 atoms, 135 k-points): from 14 s (bands at 50 k-points) to 62 s (bands at 320 k-points) on 16 vCPUs (AMD EPYC), summing to 4.2 min.", "BoltzTraP2, band interpolation and Boltzmann transport, 4 runs (22 atoms, 11 bands): from 4 s (50 irreducible k-points) to 7 s (766 irreducible k-points) on 4 vCPUs (AMD EPYC), summing to 19 s.", "Together these used 69 vCPU-minutes."]}}